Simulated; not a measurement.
{"step": "HCOOH* → CHOH* + O*", "covered_by": "CO*, 8 in the cell, or 7.1 a nm²", "face": "Mo(110)", "about": "Part of a network of reactions for the thermal atomic layer deposition of Mo on itself. The slab was cut from the crystal at rev-vdW-DF2's lattice (a = 3.149 Å), and is 6.7 Å thick, with its lowest 50% of atoms held. In rev-vdW-DF2's tests of this slab with Cl, CO and an adatom, a finer k-mesh than the energies' moved an energy of adsorption by up to 0.03 eV (1.5%), a wider cell (where the site was the same) by 0.02 eV (0.8%), and more held layers by 0.02 eV (0.9%), where the percentages are of those energies' mean size. ", "method": "Plane-wave PAW DFT in our DFT code. rev-vdW-DF2 made the structures and vibrations, from starts that learned potentials proposed, and r²SCAN+rVV10, optB88-vdW and RPBE are single points on those structures. optB88-vdW is close kin to rev-vdW-DF2, so their agreement shows little. RPBE has no dispersion, so it binds large fragments too weakly, to the slab and to each other. A star marks what is adsorbed. Energies are electronic, with no zero-point energy unless they say so. PET-MAD ran with D3 dispersion. The slab is Mo64, with its lowest 32 atoms held, in a cell of 1.12 nm² by 22.5 Å, with a dipole correction. Its k-mesh is 2×2 shifted for structures and 3×3 for energies, which are extrapolated from a Gaussian smearing of 0.2 eV. Each energy had a search for lower electronic states. rev-vdW-DF2's also tested for a magnet, and the other methods have spin only where it found one. In a bond or a structure the slab's atoms are marked (s) and the layer's (l), and z is from the slab's highest atom under the layer alone. Atoms count as bonded within 1.22 times the sum of their covalent radii plus 0.1 Å, and hollows of different stacking aren't told apart. Wavenumbers are with the slab held still, so by the reduced mass the stretch of a bond to one of its atoms is too low, by up to about half where that atom is much the lighter. The layer is held still too, so the stretch of a heavy atom's bond to one of its light atoms can be several times too low. The layer's copies are spectators, and whatever the equation names is added to them. Every structure has that same count, which stay whole on the slab but are arranged anew, and its energy is taken against the layer alone, as its own search arranged it, which needn't be the lowest way. What is added can squeeze the spectators into the rest of a small cell, which can cost more than on a wide face at this coverage. Only a metal atom that is added, bare or in a complex, may bond to spectators, and not if one of its ligands is their like. Any other bond to one counts as another species, and so as another step. Whether such a layer would form, or last at a process's temperature, isn't tested here. Each reactant and product is at its lowest found, in a cell of its own with the whole layer.", "the_layer_alone_in_rev-vdW-DF2": {"copies_by_their_bonds": {"C to 3 Mo": 8}}, "search": "The learned potential PET-MAD began 18 scans and 40 guesses with the bonds half made, tried tops in 64 further arrangements of the spectators, and refined the lowest. DFT tried 4 of its lowest paths, and a lower one may exist. Moves between sites, of the spectators too, are taken to be faster than the step.", "known_errors": ["Against 15 barriers of small molecules on Ru, Rh, Ir and NiAl, derived from measurements (three are those of functionals that match molecular beams, one of them RPBE), the mean absolute error was 0.41 eV (46% of the mean size) in rev-vdW-DF2, 0.50 (55%) in r²SCAN+rVV10, 0.35 (39%) in optB88-vdW and 0.16 (18%) in RPBE. On average rev-vdW-DF2 put the 7 from the gas 0.56 eV (77%) too low, the 5 splittings on the surface 0.29 eV (31%) too low and the 3 recombinations 0.28 eV (22%) too high. In rev-vdW-DF2, 29 differences between them of over 0.2 eV (0.87 on average) were 58% off, and 86% had the right sign. So rev-vdW-DF2 missed our pass mark (0.2 eV and 25%, with differences under 50% off and 85% right in sign). RPBE met it. Trends between faces are barely tested. No measured case had a halogen, a precursor or a large ligand, or was on Mo or a silicide.", "That check is of clean faces. Among spectators only two values were checked, water's binding among O on Ru and CO's barrier to burning among O on Rh (with 0.44 of a layer, against the measured 0.5), and the mean absolute error was 0.18 eV (20% of the mean size) in rev-vdW-DF2, 0.33 (37%) in r²SCAN+rVV10, 0.18 (21%) in optB88-vdW and 0.27 (30%) in RPBE. These are too few for a pass.", "A lower arrangement may exist. A fragment that is no step's reactant has seldom had such a start.", "Of 161 random states and tops on covered faces, a search twice as long from another seed found one lower by over 0.1 eV for 29 (18%), by 1.12 eV at most, and only a higher one for 25. It found one for 1 of the 2 that had none.", "In 14 random cases with no spin in the narrower cells, VASP's r²SCAN+rVV10 gave the saddles' heights over their two ends within 0.008 eV of this program's on average (1.0% of their mean size), and 0.04 eV at worst."], "outcome": "On the lowest proposed path DFT found no saddle, and its start relaxed straight to the products. The top is no stationary point: DFT relaxed it with its reacting coordinates held where PET-MAD's path was highest, and with springs on any other bond within the adsorbate that was about to part.", "top_above_the_reactants_eV": {"covered": {"rev-vdW-DF2": 0.31, "r²SCAN+rVV10": 0.45, "optB88-vdW": 0.24, "RPBE": -0.01, "range": "0.46 eV, 182% of their mean size (0.21 eV without RPBE)"}, "clean": {"rev-vdW-DF2": 0.38, "r²SCAN+rVV10": 0.4, "optB88-vdW": 0.36, "RPBE": 0.39}}, "top_above_the_free_molecule_eV": {"covered": {"rev-vdW-DF2": -1.11, "r²SCAN+rVV10": -1.27, "optB88-vdW": -1.32, "RPBE": -0.21, "range": "1.11 eV, 114% of their mean size (0.21 eV without RPBE)", "signs": "agree"}, "clean": {"rev-vdW-DF2": -1.31, "r²SCAN+rVV10": -1.54, "optB88-vdW": -1.36, "RPBE": -0.28}}, "top_above_the_products_eV": {"covered": {"rev-vdW-DF2": 1.32, "r²SCAN+rVV10": 1.65, "optB88-vdW": 1.22, "RPBE": 0.84, "range": "0.81 eV, 64% of their mean size (0.43 eV without RPBE)"}, "clean": {"rev-vdW-DF2": 1.51, "r²SCAN+rVV10": 1.61, "optB88-vdW": 1.46, "RPBE": 1.51}}, "reaction_energy_eV": {"covered": {"rev-vdW-DF2": -1.01, "r²SCAN+rVV10": -1.2, "optB88-vdW": -0.97, "RPBE": -0.85, "range": "0.35 eV, 35% of their mean size (0.23 eV without RPBE)", "signs": "agree"}, "clean": {"rev-vdW-DF2": -1.13, "r²SCAN+rVV10": -1.21, "optB88-vdW": -1.1, "RPBE": -1.12}}, "rates": {"about": "By transition-state theory, at kT/h over the highest in free energy of the top and the two sides, with no tunnelling, diffusion or count of equivalent paths. Where two fragments meet, a constant is per site, and is to be multiplied by both coverages. The adsorbate's atoms vibrate harmonically on a rigid slab, with imaginary modes and those under 50 cm⁻¹ raised to that, which understates the entropy of what is loosely bound. They leave out the layer's own vibrations and the entropy of its arrangements.", "°C": [200, 300, 400], "forward": {"rev-vdW-DF2_zero_point_change_to_the_top_eV": -0.02, "rev-vdW-DF2_prefactor_over_the_top_at_300_°C_per_s": "1.3e+13", "log10_rate_constant_per_s": {"rev-vdW-DF2": [10.0, 10.6, 11.0], "r²SCAN+rVV10": [8.5, 9.3, 9.9], "optB88-vdW": [10.7, 11.2, 11.5], "RPBE": [13.0, 13.1, 13.1], "range": [4.5, 3.8, 3.2], "range_without_RPBE": [2.2, 1.9, 1.6]}}, "backward": {"rev-vdW-DF2_zero_point_change_to_the_top_eV": 0.05, "rev-vdW-DF2_prefactor_over_the_top_at_300_°C_per_s": "9.3e+12", "log10_rate_constant_per_s": {"rev-vdW-DF2": [-1.6, 1.0, 2.8], "r²SCAN+rVV10": [-5.1, -2.0, 0.3], "optB88-vdW": [-0.5, 1.9, 3.5], "RPBE": [3.1, 4.8, 6.1], "range": [8.2, 6.8, 5.8], "range_without_RPBE": [4.6, 3.9, 3.2]}}, "from_the_gas": {"about": "Of an ideal gas that is trapped at every collision, and then either leaves or takes this step, on 15 sites a nm². It assumes a free way to where the path begins, which may be a ready hole in the layer, so the real chance may be orders of magnitude lower.", "collisions_per_site_and_s_at_10_Pa": [12000.0, 11000.0, 10000.0], "log10_chance_per_collision_if_the_way_in_is_free": {"rev-vdW-DF2": [0.0, 0.0, 0.0], "r²SCAN+rVV10": [0.0, 0.0, 0.0], "optB88-vdW": [0.0, 0.0, 0.0], "RPBE": [-3.3, -3.5, -3.6], "range": [3.3, 3.5, 3.6], "range_without_RPBE": [0.0, 0.0, 0.0]}}}, "in_rev-vdW-DF2": {"apart": {"HCOOH*": "O to 2 Mo; C to 3 Mo; O to 1 Mo", "CHOH*": "C to 3 Mo; O to 1 Mo", "O*": "O to 3 Mo"}, "along_the_path": {"top": {"eV_against_the_top_on_the_structures_mesh": 0.0, "parting_O1–C2_Å": 1.73, "bonded": "O to 3 Mo; C to 1 Mo"}, "after": {"eV_against_the_top_on_the_structures_mesh": -0.52, "parting_O1–C2_Å": 2.74, "bonded": "O to 3 Mo; C to 1 Mo"}}, "at_the_top": {"bonds_to_the_slab_Å": {"O1–Mo(s)": [2.06, 2.09, 2.22], "C2–Mo(s)": [2.17]}, "own_bonds_Å": {"O1–C2": 1.73, "C2–H3": 1.1, "C2–O4": 1.32, "O4–H5": 0.99}, "bader_charge_e": -0.82, "bader_charges_e": {"O1": -0.99, "C2": 0.58, "H3": 0.09, "O4": -1.1, "H5": 0.61}, "work_function_eV": {"the_layer_alone": 6.35, "with_it": 6.14}, "wavenumbers_cm-1": "183i 94 207 262 284 381 445 509 680 1047 1216 1258 1378 2979 3372", "to_the_nearest_spectators_Å": ["H5–O(l) 1.84", "H3–O(l) 2.79", "C2–O(l) 3.09"], "structure_Å": "O1 0.00 0.00 1.22; C2 1.41 0.50 2.08; H3 1.66 -0.48 2.52; O4 1.12 1.36 3.04; H5 1.13 2.29 2.72; Mo(s) 1.59 0.91 -0.04; Mo(s) -0.22 -1.60 -0.11; Mo(s) -1.22 0.98 -0.12; O(l) 1.28 4.07 2.26; O(l) 2.54 -3.11 2.81; O(l) 4.31 -0.37 2.72"}}, "doubts": ["The barrier to getting through the layer from the gas has no estimate here, and may be what limits this step.", "Some of these results are doubtful; see the notes after them."], "notes_on_the_results": {"doubts": ["In rev-vdW-DF2 1 of 5 starts of CHOH* on the clean face didn't stay as they were. The lowest of those became COH* + H*, 0.67 eV below the given state, which may be short-lived."]}, "run_times": ["a search for a fragment's layers with the learned potential PET-MAD (104 atoms): 2,762 s on 16 vCPUs (AMD EPYC).", "anneals by molecular dynamics, and relaxations with a learned potential, and not DFT (80 atoms): 121 s on one shared H100.", "relaxations with a learned potential, and not DFT (80 atoms): 1 s on one shared H100.", "rev-vdW-DF2 relaxation of a slab in our DFT code, 4 runs (80 atoms): 62 to 118 s each on 16 vCPUs (AMD EPYC).", "rev-vdW-DF2 single point on a slab in our DFT code, with a search for lower electronic states, 3 runs (80 to 85 atoms): 67 to 615 s each on 16 vCPUs (AMD EPYC, Intel Xeon).", "a search for a fragment's poses with the learned potential PET-MAD (69 atoms): 295 s on 16 vCPUs (AMD EPYC).", "a search for a step's saddles with the learned potential PET-MAD, 2 runs (69 to 85 atoms): 602 to 1,169 s each on 16 vCPUs (AMD EPYC).", "a search for a fragment's poses among spectators with the learned potential PET-MAD (85 atoms): 422 s on 16 vCPUs (Intel Xeon).", "rev-vdW-DF2 search for a saddle and its ends in our DFT code, with the learned potential PET-MAD choosing the steps (85 atoms): 1,006 s on 16 vCPUs (AMD EPYC).", "r²SCAN+rVV10 single point on a slab in our DFT code, with a search for lower electronic states, 2 runs (80 to 85 atoms): 118 to 537 s each on 16 vCPUs (AMD EPYC, Intel Xeon).", "optB88-vdW single point on a slab in our DFT code, with a search for lower electronic states, 2 runs (80 to 85 atoms): 43 to 69 s each on 16 vCPUs (AMD EPYC).", "RPBE single point on a slab in our DFT code, with a search for lower electronic states, 2 runs (80 to 85 atoms): 37 to 45 s each on 16 vCPUs (AMD EPYC).", "rev-vdW-DF2 force constants of an adsorbate by finite differences in our DFT code (85 atoms): 706 s on 16 vCPUs (AMD EPYC)."]}